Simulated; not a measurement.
{"material": "amorphous HfAl₂O₅", "defect": "Si in place of O", "method": "These results are calculated by density functional theory, in the hybrid HSE06 unless a key names another functional. The film is modelled by 6 periodic cells, with no surface, which were chosen from 8 for a low energy and a wide gap. First the learned potential PET-MAD-S 1.6 quenched them from the melt at about 70 K/ps, with springs to keep hot anions from pairing. r²SCAN then aged each by keeping whichever of over 100 local disturbances lowered it, and r²SCAN+rVV10 relaxed it to zero stress. Plain r²SCAN then relaxed its atoms once more. Each site is a random O atom of a cell. The film only relaxes about the defect, and isn't melted or annealed with it, so an impurity that was there during growth may be bonded otherwise. Our plane-wave PAW DFT code relaxed each charge at fixed volume and spin, first in r²SCAN (500 eV) from distorted starts and from the neighbouring charges' structures, and then in HSE06 (450 eV) from the best of those, at the k-point (¼, ¼, ¼), with Γ too for the band edges. Spin–orbit coupling and zero-point motion are left out. Charged cells have Kumagai and Oba's correction, and vertical levels that of Gake et al., both in our own code, with the film's dielectric constants from perturbation theory in r²SCAN, at Γ in one to three of its cells.", "known_error": "In our tests, mostly on vacancies, H and main-group guests in oxides and nitrides, a site's thermodynamic level in HSE06 moved by 0.05 eV in VASP at the same structures (root mean square), by 0.2 in a cell four times as large, and by 0.2 with 60% more starts, which moved a mean of six sites by 0.1. Most hardly moved, and a few by 1 eV or more. Those starts moved HSE06's vertical levels by 0.4 eV, and formation energies in both HSE06 and r²SCAN by 0.2, apart from two sites in Si₃N₄. Where we compared them, HSE06's gaps of such cells lay from about 1.5 eV under measured ones (SiO₂ and AlN) to about 1 over (Nb₂O₅), so whether a level near an edge is in a real film's gap isn't settled.", "check_against_measurements": "In HSE06, eleven vertical levels in amorphous oxides were 0.9 eV from measured absorption, photoemission and detrapping energies (root mean square), which misses our bar of 0.6, though an absorption also has the attraction that these leave out. The error in a change was 1.2 eV, against 2.1 for predicting none. HSE06's thermodynamic levels in two silicate glasses failed against redox potentials in melts: under 80% of pairs were in order, and changes were worse than predicting none. A melt compensates each charge and these cells don't, and the errors follow the defect's charge, by about 1 eV for each unit.", "definitions": "A level is the Fermi level at which two relaxed charges are equal in energy, whatever barrier lies between them. A vertical level keeps the atoms of its first charge, and has no attraction between electron and hole. Each method's edges are its own highest filled and lowest empty levels of the same cell with nothing added. They can be tail states, and they and the film's own traps can lie on the miscoordinated atoms that a fast quench leaves. U is the level at which a charge gains an electron less that at which it loses one. It is given only at sites where every carrier is on or beside the defect, so its mean needn't be the difference of the mean levels. A carrier counts as spread if under about half of it lies in a sphere of 15 atoms' volume. So small a cell can't hold a shallow, hydrogen-like state. A state with no unpaired electron is spin-restricted. Each method has its own state of each charge, which is the lowest that it found, except that one with a spread carrier has to be 0.7 eV lower to count, and one with a carrier trapped elsewhere 0.5 eV. Charges that weren't tried can be lower, as the film itself can trap further carriers. A bond is any contact within 0.45 Å of the covalent radii's sum that no third atom bridges at over 80°. Formation energies have the Fermi level at the method's own valence edge, and exchange atoms with Si and O₂ molecules. They leave out what the glass itself gained, where undoing the defect shows a gain. An atom's spin or share is that in its Voronoi cell.", "charges_tried": ["+2", "+1", "0", "−1", "−2"], "site": "6 of 6", "place_angstrom": [10.29, 5.37, 1.04], "bonds_of_the_O_that_was_there_in_r2scan": "Al at 1.78, Al at 1.79, Al at 1.80 Å", "the_host_cells_atoms_by_number_of_bonds_in_r2scan": {"Al": {"4": 12, "5": 16}, "Hf": {"5": 1, "6": 6, "7": 6, "8": 1}, "O": {"2": 1, "3": 59, "4": 10}}, "structure_before_relaxing_made_from_the_r2scan_host": {"lattice_angstrom": [[10.791, 0.1, -0.042], [0.098, 10.955, 0.252], [-0.041, 0.252, 10.757]], "positions_angstrom": {"Al1": [6.26, 1.24, 0.0], "Al2": [2.2, 8.17, 2.0], "Al3": [8.25, 2.68, 8.55], "Al4": [1.73, 4.39, 8.65], "Al5": [5.03, 7.85, 1.93], "Al6": [6.22, 3.87, 6.17], "Al7": [8.32, 8.06, 10.44], "Al8": [5.21, 2.36, 2.54], "Al9": [2.79, 6.66, 9.93], "Al10": [5.79, 10.55, 2.61], "Al11": [7.37, 8.32, 4.0], "Al12": [9.44, 3.88, 0.47], "Al13": [7.8, 1.38, 5.52], "Al14": [8.97, 5.98, 2.09], "Al15": [10.79, 7.15, 8.44], "Al16": [3.87, 10.4, 11.01], "Al17": [1.21, 5.73, 1.28], "Al18": [8.58, 11.52, 2.58], "Al19": [5.78, 8.23, 9.68], "Al20": [8.44, 5.61, 4.8], "Al21": [10.71, 4.69, 6.47], "Al22": [3.26, 4.06, 3.18], "Al23": [4.01, 8.1, 4.74], "Al24": [6.09, 8.08, 6.47], "Al25": [4.8, 5.66, 8.22], "Al26": [1.66, 9.48, 9.8], "Al27": [0.92, 7.46, 5.62], "Al28": [5.47, 5.59, 3.84], "Hf29": [10.23, 8.89, 2.64], "Hf30": [9.37, 9.44, 5.95], "Hf31": [7.17, 10.64, 8.34], "Hf32": [10.33, 0.57, 7.71], "Hf33": [10.05, 2.88, 3.55], "Hf34": [2.32, 0.38, 2.7], "Hf35": [3.43, 1.25, 8.37], "Hf36": [2.83, 5.14, 5.9], "Hf37": [5.97, 4.76, 0.58], "Hf38": [10.67, 1.09, 0.13], "Hf39": [4.91, 0.54, 5.57], "Hf40": [1.71, 1.91, 5.59], "Hf41": [2.41, 3.09, 0.57], "Hf42": [7.77, 5.65, 8.47], "O43": [0.86, 5.72, 5.5], "O44": [2.72, 6.77, 0.94], "O45": [7.21, 1.45, 9.35], "O46": [5.57, 7.2, 4.8], "O47": [9.09, 5.53, 6.43], "O48": [10.81, 8.14, 6.98], "O49": [5.6, 0.9, 3.52], "O50": [2.68, 7.49, 5.71], "O51": [5.9, 4.79, 9.34], "O52": [7.29, 10.73, 6.12], "O53": [8.58, 4.13, 9.64], "O54": [1.34, 9.62, 2.91], "O55": [8.56, 1.6, 7.09], "O56": [5.67, 6.25, 2.12], "O57": [6.11, 2.66, 1.03], "O58": [10.48, 11.08, 5.95], "O59": [9.45, 4.78, 3.56], "O60": [13.15, 9.38, 0.61], "O61": [-0.23, 8.3, 4.61], "O62": [5.24, 0.49, 7.6], "O63": [3.12, 10.33, 9.27], "O64": [6.23, 6.52, 7.42], "O65": [3.43, 2.3, 2.33], "O66": [1.74, 5.21, 10.32], "O67": [4.63, 0.95, 10.21], "O68": [6.18, 8.89, 2.85], "O69": [10.48, 3.11, 5.49], "O70": [4.88, 9.38, 5.66], "O71": [2.99, 0.43, 4.6], "O72": [7.94, 4.74, 1.31], "O73": [0.72, 7.22, 2.28], "O74": [6.04, 8.93, 8.05], "O75": [3.65, 8.19, 3.02], "O76": [0.9, 1.64, 3.52], "O77": [6.84, 4.92, 4.86], "O78": [8.54, 1.55, 3.9], "O79": [2.66, 2.94, 9.29], "O80": [6.27, 2.23, 5.59], "O81": [9.27, 2.2, 1.54], "O82": [0.21, 5.32, 8.19], "O83": [8.55, 9.76, 3.69], "O84": [9.18, 7.19, 9.13], "O85": [7.08, 11.22, 1.61], "O86": [5.12, 3.91, 3.25], "O87": [3.62, 1.88, 6.47], "O88": [7.38, 3.86, 7.48], "O89": [9.89, 10.69, 1.68], "O90": [5.02, 8.71, 0.38], "O91": [1.57, 3.71, 6.96], "O92": [3.66, 5.63, 4.08], "O93": [1.4, 7.78, 9.37], "O94": [8.26, 6.88, 3.54], "O95": [2.59, 3.49, 4.71], "O96": [9.1, 9.95, 7.92], "O97": [0.3, 10.55, 9.79], "O98": [7.71, 8.2, 5.74], "O99": [4.42, 7.06, 9.39], "O100": [9.05, 7.74, 1.29], "O101": [0.27, 3.23, 10.95], "O102": [1.8, 1.01, 0.75], "O103": [1.81, 4.34, 2.19], "O104": [6.94, 6.92, 10.24], "O105": [2.96, 5.63, 8.12], "O106": [7.37, 9.47, 10.03], "O107": [9.83, 1.94, 9.12], "O108": [1.49, 0.99, 7.46], "O109": [4.17, 10.64, 2.01], "O110": [4.07, 4.28, 0.65], "O111": [4.7, 4.6, 6.67], "Si112": [10.29, 5.37, 1.04]}}, "gap_in_hse06_ev": 5.51, "gap_in_r2scan_ev": 4.44, "levels": [{"charges": "+2/+1", "above_valence_edge_in_hse06_ev": 3.99, "below_conduction_edge_in_hse06_ev": 1.52, "above_valence_edge_in_r2scan_ev": 3.14}, {"charges": "+1/0", "above_valence_edge_in_hse06_ev": 3.77, "below_conduction_edge_in_hse06_ev": 1.74, "above_valence_edge_in_r2scan_ev": 3.0}, {"charges": "0/−1", "above_valence_edge_in_hse06_ev": 4.66, "below_conduction_edge_in_hse06_ev": 0.84, "above_valence_edge_in_r2scan_ev": 3.75}, {"charges": "−1/−2", "above_valence_edge_in_hse06_ev": 4.12, "below_conduction_edge_in_hse06_ev": 1.39, "above_valence_edge_in_r2scan_ev": 3.35}, {"charges": "+2/0", "above_valence_edge_in_hse06_ev": 3.88, "below_conduction_edge_in_hse06_ev": 1.63, "above_valence_edge_in_r2scan_ev": 3.07}, {"charges": "0/−2", "above_valence_edge_in_hse06_ev": 4.39, "below_conduction_edge_in_hse06_ev": 1.12, "above_valence_edge_in_r2scan_ev": 3.55}], "vertical_levels": [{"from_charge": "+2", "to_charge": "+1", "above_valence_edge_in_hse06_ev": 5.46, "below_conduction_edge_in_hse06_ev": 0.05}, {"from_charge": "+1", "to_charge": "+2", "above_valence_edge_in_hse06_ev": 2.1, "below_conduction_edge_in_hse06_ev": 3.41}, {"from_charge": "+1", "to_charge": "0", "above_valence_edge_in_hse06_ev": 4.93, "below_conduction_edge_in_hse06_ev": 0.58}, {"from_charge": "0", "to_charge": "+1", "above_valence_edge_in_hse06_ev": 2.59, "below_conduction_edge_in_hse06_ev": 2.92}, {"from_charge": "−1", "to_charge": "0", "above_valence_edge_in_hse06_ev": 2.79, "below_conduction_edge_in_hse06_ev": 2.72}, {"from_charge": "−1", "to_charge": "−2", "above_valence_edge_in_hse06_ev": 5.56, "below_conduction_edge_in_hse06_ev": -0.05, "notes_on_hse06": ["Here it lies within the conduction band."]}, {"from_charge": "−2", "to_charge": "−1", "above_valence_edge_in_hse06_ev": 2.82, "below_conduction_edge_in_hse06_ev": 2.69}], "u_by_charge_in_hse06_ev": {"+1": -0.22, "0": 0.9, "−1": -0.54}, "states_in_hse06": [{"charge": "+2", "unpaired_electrons": 0, "carriers": "on or beside the defect", "lowest_of_the_charges_tried_at_fermi_levels": "below 3.88 eV", "formation_energy_in_r2scan_ev": 3.57, "correction_included_in_hse06_ev": 0.72, "bonds_of_the_added_Si": "O at 1.69, O at 1.80, Hf at 2.62, Al at 2.63 Å", "new_bonds_between_anions": ["O101–Si112 at 1.68 Å", "O103–Si112 at 1.80 Å"], "unpaired_electrons_tried_in_either_method": [0, 2], "starts": {"HSE06": 1, "r²SCAN": 14}, "largest_force_ev_per_angstrom": 0.022, "relaxed_positions_of_atoms_that_moved_over_0.15_angstrom": {"Al9": [2.83, 6.8, 9.79], "Al12": [8.12, 3.25, 0.72], "Al14": [9.01, 5.85, 2.24], "Al17": [1.52, 5.91, 1.18], "Al18": [8.52, 11.31, 2.54], "Al20": [8.39, 5.66, 4.96], "Al22": [3.4, 4.07, 3.06], "Hf33": [9.97, 2.76, 3.8], "Hf37": [5.86, 4.99, 0.58], "Hf41": [2.57, 3.0, 0.48], "O44": [2.96, 6.93, 0.87], "O51": [5.75, 4.82, 9.37], "O53": [8.26, 3.99, 9.82], "O57": [6.32, 2.7, 0.97], "O58": [10.29, 11.13, 5.9], "O59": [9.33, 4.7, 3.78], "O66": [1.87, 5.31, 10.33], "O67": [4.51, 1.09, 10.26], "O69": [10.54, 3.09, 5.68], "O72": [7.79, 4.78, 1.48], "O73": [0.83, 7.24, 2.15], "O78": [8.42, 1.44, 3.81], "O81": [9.02, 1.91, 1.33], "O91": [1.71, 3.79, 6.93], "O100": [9.15, 7.51, 1.3], "O101": [0.4, 3.3, 11.14], "O105": [2.98, 5.78, 8.1], "O110": [4.06, 4.3, 0.94], "Si112": [10.87, 4.06, 1.71]}}, {"charge": "+1", "unpaired_electrons": 1, "carriers": "on or beside the defect", "formation_energy_in_r2scan_ev": 6.7, "correction_included_in_hse06_ev": 0.22, "bonds_of_the_added_Si": "O at 1.68, Al at 2.47, Al at 2.51, Al at 2.59, Hf at 2.66 Å", "new_bonds_between_anions": ["O101–Si112 at 1.68 Å"], "atoms_with_most_spin": [{"atom": "Si112", "spin": 0.42}, {"atom": "Al12", "spin": 0.13, "from_the_added_atom_angstrom": 2.5, "bonds": "O at 1.77, O at 1.77, O at 1.78, O at 1.98, Si at 2.51 Å"}, {"atom": "Hf33", "spin": 0.1, "from_the_added_atom_angstrom": 2.7, "bonds": "O at 2.01, O at 2.01, O at 2.05, O at 2.06, Si at 2.66 Å"}], "other_minima": [{"uncorrected_energy_over_this_in_hse06_ev": 0.18, "unpaired_electrons": 1}], "unpaired_electrons_tried_in_either_method": [1, 3], "starts": {"HSE06": 2, "r²SCAN": 20}, "largest_force_ev_per_angstrom": 0.021, "relaxed_positions_of_atoms_that_moved_over_0.15_angstrom": {"Al12": [8.24, 3.33, 0.79], "Al14": [8.87, 5.9, 2.21], "Al17": [1.44, 5.8, 1.27], "Al18": [8.52, 11.28, 2.5], "Hf37": [5.85, 5.02, 0.48], "Hf41": [2.55, 3.0, 0.54], "O44": [2.87, 6.87, 0.91], "O53": [8.29, 4.0, 9.81], "O57": [6.38, 2.68, 0.99], "O59": [9.35, 4.79, 3.68], "O72": [7.63, 4.84, 1.5], "O78": [8.46, 1.47, 3.77], "O81": [8.96, 1.76, 1.19], "O85": [6.95, 11.11, 1.58], "O89": [9.91, 10.5, 1.61], "O100": [9.1, 7.52, 1.29], "O103": [2.05, 4.37, 2.1], "O110": [4.17, 4.13, 0.54], "Si112": [10.55, 4.1, 1.4]}}, {"charge": "0", "unpaired_electrons": 0, "carriers": "on or beside the defect", "lowest_of_the_charges_tried_at_fermi_levels": "above 3.88 eV and below 4.39 eV", "formation_energy_in_r2scan_ev": 9.71, "bonds_of_the_added_Si": "O at 1.73, Al at 2.42, Al at 2.46, Al at 2.52, Hf at 2.60 Å", "new_bonds_between_anions": ["O101–Si112 at 1.73 Å"], "other_minima": [{"uncorrected_energy_over_this_in_hse06_ev": 0.14, "unpaired_electrons": 0}, {"uncorrected_energy_over_this_in_hse06_ev": 1.01, "unpaired_electrons": 2, "carriers": "some trapped elsewhere in the film"}], "unpaired_electrons_tried_in_either_method": [0, 2], "starts": {"HSE06": 3, "r²SCAN": 22}, "largest_force_ev_per_angstrom": 0.02, "relaxed_positions_of_atoms_that_moved_over_0.15_angstrom": {"Al5": [4.82, 7.87, 1.86], "Al11": [7.21, 8.27, 3.98], "Al12": [8.29, 3.42, 0.81], "Al13": [7.96, 1.18, 5.44], "Al14": [8.85, 5.85, 2.16], "Al17": [1.42, 5.78, 1.34], "Al18": [8.49, 11.31, 2.44], "Al22": [3.43, 4.03, 3.27], "Hf33": [9.99, 2.84, 3.69], "Hf37": [5.8, 5.02, 0.43], "O44": [2.85, 6.92, 0.92], "O53": [8.28, 4.04, 9.8], "O55": [8.35, 1.46, 7.19], "O56": [5.46, 6.29, 2.08], "O57": [6.35, 2.67, 1.01], "O58": [9.92, 11.22, 5.83], "O59": [9.34, 4.78, 3.7], "O72": [7.51, 4.86, 1.52], "O76": [0.86, 1.57, 3.71], "O78": [8.43, 1.49, 3.67], "O81": [8.88, 1.74, 1.03], "O83": [8.45, 9.66, 3.6], "O85": [6.91, 11.08, 1.55], "O89": [9.91, 10.52, 1.62], "O92": [3.78, 5.62, 4.18], "O99": [4.52, 6.95, 9.54], "O100": [9.09, 7.53, 1.27], "O102": [1.7, 1.04, 0.86], "O103": [2.31, 4.49, 2.08], "O107": [9.86, 2.05, 9.01], "O108": [1.41, 0.92, 7.32], "O110": [4.19, 4.01, 0.35], "Si112": [10.52, 4.09, 1.47]}}, {"charge": "−1", "unpaired_electrons": 1, "carriers": "on or beside the defect", "formation_energy_in_r2scan_ev": 13.46, "correction_included_in_hse06_ev": -0.01, "bonds_of_the_added_Si": "Al at 2.30, Al at 2.45, Al at 2.46, Al at 2.56, Al at 2.59 Å", "atoms_with_most_spin": [{"atom": "Si112", "spin": 0.46}, {"atom": "O100", "spin": 0.15, "from_the_added_atom_angstrom": 2.7, "bonds": "Al at 1.87, Al at 2.01, Hf at 2.12 Å"}], "unpaired_electrons_tried_in_either_method": [1], "starts": {"HSE06": 1, "r²SCAN": 17}, "largest_force_ev_per_angstrom": 0.036, "relaxed_positions_of_atoms_that_moved_over_0.15_angstrom": {"Al2": [2.21, 8.34, 2.11], "Al4": [1.87, 4.44, 8.51], "Al7": [8.42, 7.89, 10.4], "Al9": [2.74, 6.78, 10.11], "Al12": [9.22, 3.82, 0.49], "Al13": [7.98, 1.29, 5.55], "Al14": [8.81, 5.99, 2.11], "Al15": [10.71, 7.09, 8.58], "Al17": [1.3, 5.92, 1.74], "Al22": [3.37, 4.1, 3.0], "Hf30": [9.31, 9.33, 6.22], "Hf31": [7.11, 10.52, 8.43], "Hf36": [2.86, 5.19, 5.75], "Hf40": [1.81, 2.0, 5.52], "O44": [2.74, 6.85, 1.12], "O46": [5.43, 7.13, 4.93], "O51": [5.68, 4.71, 9.37], "O52": [7.38, 10.69, 6.28], "O53": [8.32, 4.03, 9.7], "O55": [8.72, 1.78, 7.05], "O58": [10.25, 11.03, 6.0], "O61": [-0.34, 8.37, 4.74], "O66": [2.08, 5.15, 10.15], "O72": [7.8, 4.66, 1.44], "O73": [0.85, 7.34, 2.7], "O80": [6.39, 2.14, 5.58], "O84": [8.87, 7.28, 8.66], "O86": [5.19, 3.83, 3.38], "O92": [3.65, 5.67, 3.91], "O95": [2.69, 3.51, 4.59], "O96": [9.11, 10.05, 8.13], "O100": [8.98, 7.87, 1.42], "O101": [0.19, 3.32, 11.1], "O104": [6.94, 6.77, 10.28], "O105": [2.98, 5.68, 7.81], "O106": [7.34, 9.28, 10.05], "O110": [4.0, 4.37, 1.1], "Si112": [10.36, 5.97, 0.19]}}, {"charge": "−2", "unpaired_electrons": 0, "lowest_of_the_charges_tried_at_fermi_levels": "above 4.39 eV", "formation_energy_in_r2scan_ev": 16.8, "correction_included_in_hse06_ev": 0.27, "bonds_of_the_added_Si": "Al at 2.29, Al at 2.31, Al at 2.35, Al at 2.49, Al at 2.65 Å", "other_minima": [{"uncorrected_energy_over_this_in_hse06_ev": 0.24, "unpaired_electrons": 0}], "unpaired_electrons_tried_in_either_method": [0], "starts": {"HSE06": 2, "r²SCAN": 10}, "largest_force_ev_per_angstrom": 0.037, "relaxed_positions_of_atoms_that_moved_over_0.15_angstrom": {"Al2": [2.23, 8.28, 2.14], "Al4": [1.87, 4.43, 8.5], "Al7": [8.44, 7.97, 10.53], "Al9": [2.72, 6.75, 10.13], "Al11": [7.54, 8.45, 3.91], "Al12": [9.31, 3.77, 0.4], "Al13": [7.97, 1.3, 5.54], "Al14": [8.75, 5.76, 2.14], "Al15": [10.68, 7.05, 8.62], "Al17": [1.18, 5.91, 1.75], "Al22": [3.33, 4.11, 2.99], "Hf29": [10.28, 9.05, 2.73], "Hf30": [9.29, 9.29, 6.26], "Hf31": [7.07, 10.5, 8.43], "Hf36": [2.86, 5.2, 5.75], "Hf40": [1.82, 2.01, 5.53], "O44": [2.65, 6.8, 1.12], "O46": [5.31, 7.08, 5.01], "O50": [2.56, 7.6, 5.61], "O51": [5.68, 4.71, 9.38], "O52": [7.38, 10.69, 6.27], "O53": [8.29, 3.97, 9.68], "O54": [1.44, 9.72, 3.01], "O55": [8.75, 1.81, 7.01], "O57": [5.93, 2.62, 0.95], "O58": [10.25, 10.97, 6.02], "O61": [-0.44, 8.31, 4.76], "O66": [2.08, 5.12, 10.13], "O69": [10.6, 3.14, 5.39], "O72": [7.7, 4.52, 1.47], "O73": [0.86, 7.33, 2.75], "O74": [5.92, 8.83, 8.05], "O80": [6.4, 2.16, 5.59], "O83": [8.51, 9.91, 3.63], "O84": [8.87, 7.31, 8.72], "O86": [5.17, 3.84, 3.4], "O89": [10.12, 10.95, 1.94], "O92": [3.6, 5.66, 3.88], "O95": [2.68, 3.52, 4.59], "O96": [9.07, 10.05, 8.16], "O99": [4.35, 6.97, 9.49], "O100": [9.22, 8.58, 1.16], "O103": [1.64, 4.28, 2.25], "O104": [6.9, 6.78, 10.32], "O105": [2.98, 5.68, 7.8], "O106": [7.24, 9.28, 10.04], "O110": [3.98, 4.39, 1.13], "Si112": [10.16, 5.96, 0.31]}}]}